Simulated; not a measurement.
{"formula": "MnSc2SnO6", "space_group": "R3", "property": "electric field gradients and quadrupole couplings", "method": {"name": "r²SCAN+U (U = 1.7 eV on Mn)", "program": "dft", "known_error": "In our tests on 74 crystals, none a known magnet or with a U, 83 quadrupole couplings lay typically 10% from the measured ones, but small ones can be far off, and in four salts with nearly degenerate d orbitals Fe's Mössbauer splittings were mostly 1.6 to 3 times too large."}, "notes": ["The gradients are for atoms at rest. Vzz is the tensor's principal value of largest size. A coupling is the size of eQVzz/h, for the isotope's tabulated quadrupole moment Q (Stone, IAEA, INDC(NDS)-0833, 2021). A site's number counts its element's sites in the structure's order.", "Spin–orbit coupling is left out, which can move the gradients at and beside Sn. In our tests it moved some heavy elements' by next to nothing, and Bi's in Bi₂Se₃ by over half.", "The gradients are those of the magnetic state, whose order, uneven filling of the orbitals or slight distortion can give a site a gradient or an asymmetry that the structure's symmetry forbids. Where it makes a site's atoms differ, the largest is given. An NQR line leaves out the hyperfine field of that order, which would split it.", "The remaining notes are on the crystal's structure and ground state.", "In our tests on oxides of divalent Mn or Ni, the gap in r²SCAN with a U was mostly too narrow, by up to 1.8 eV.", "r²SCAN+U can choose the wrong magnetic order, or give one to a crystal that really has none."], "structure": {"cell": {"a": 5.352, "c": 14.373}, "sites": [["Mn", "3a", 0, 0, 0], ["Sc", "3a", 0, 0, 0.2164], ["Sc", "3a", 0, 0, 0.7188], ["Sn", "3a", 0, 0, 0.5111], ["O", "9b", 0.0044, 0.3122, 0.1152], ["O", "9b", 0.0486, 0.6811, 0.2781]], "relaxed_in": "r²SCAN+U (U = 1.7 eV on Mn)", "starting_structure": "a calculated one from the Alexandria database"}, "values": {"sites": {"Mn": {"Vzz_1e21_V_per_m2": 3.13, "asymmetry": 0.0, "isotope": "55Mn", "quadrupole_coupling_size_MHz": 25.0, "highest_NQR_line_MHz": 7.5}, "Sc1": {"Vzz_1e21_V_per_m2": 2.24, "asymmetry": 0.0, "Vzz_axis": "along c", "isotope": "45Sc", "quadrupole_coupling_size_MHz": 11.9, "highest_NQR_line_MHz": 2.55}, "Sc2": {"Vzz_1e21_V_per_m2": 1.18, "asymmetry": 0.0, "Vzz_axis": "along c", "isotope": "45Sc", "quadrupole_coupling_size_MHz": 6.28, "highest_NQR_line_MHz": 1.35}, "Sn": {"Vzz_1e21_V_per_m2": 2.73, "asymmetry": 0.0}, "O1": {"Vzz_1e21_V_per_m2": 6.36, "asymmetry": 0.23, "isotope": "17O", "quadrupole_coupling_size_MHz": 3.94, "highest_NQR_line_MHz": 1.17}, "O2": {"Vzz_1e21_V_per_m2": 4.3, "asymmetry": 0.19, "isotope": "17O", "quadrupole_coupling_size_MHz": 2.66, "highest_NQR_line_MHz": 0.793}}}, "ground_state": {"method": "r²SCAN+U", "program": "dft", "energy_above_hull_meV_per_atom": 35, "magnetic_order": "antiferromagnetic"}, "run_times": {"this_property": ["r²SCAN+U single point with electric field gradients (20 atoms, 200 k-points, spin-polarised): 78 s on 16 vCPUs (AMD EPYC)."]}}